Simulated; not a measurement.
{"formula": "Ba2IF3", "space_group": "P-3m1", "property": "band gap", "method": {"name": "HSE06, without phonons or spin–orbit coupling, but for the values that name the coupling", "program": "dft"}, "notes": ["The change that spin–orbit coupling makes to the gap is from HSE06 made self-consistent with it."], "structure": {"cell": {"a": 4.491, "c": 8.164}, "sites": [["Ba", "2d", "1/3", "2/3", 0.3201], ["I", "1a", 0, 0, 0], ["F", "1b", 0, 0, 0.5], ["F", "2d", "1/3", "2/3", 0.6474]], "relaxed_in": "r²SCAN", "starting_structure": "a calculated one from the Open Quantum Materials Database"}, "values": {"band_gap_eV": 5.89, "gap_type": "direct", "valence_top_at": "Γ", "conduction_bottom_at": "Γ", "least_direct_gap_eV": 5.89, "band_gap_with_spin_orbit_eV": 5.54, "least_direct_gap_with_spin_orbit_eV": 5.54}, "ground_state": {"method": "r²SCAN", "program": "dft", "energy_above_hull_meV_per_atom": 22, "band_gap_eV": 5.47, "band_gap_with_spin_orbit_eV": 5.15, "magnetic_order": "none"}, "notes_on_the_results": {"notes": ["The valence bands are as high at A, to within 0.01 eV."], "on_the_method": {"known_error": "In our tests on ten ionic halides to which it gave 4 to 6 eV, HSE06 was 1.1 to 2.6 eV narrower than the measured band gap."}}, "run_times": {"this_property": ["HSE06 single point with band energies, 2 runs (6 atoms): 11 s (75 k-points, bands at 4 k-points) and 11 s (36 k-points, bands at 1 k-point) on 16 vCPUs (Intel Xeon).", "HSE06+SOC single point with band energies (6 atoms, 36 k-points, bands at 1 k-point): 26 s on 16 vCPUs (Intel Xeon).", "Together these used 13 vCPU-minutes."]}}